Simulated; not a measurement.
{"material": "amorphous Si₈₂N₁₈ at 2.577 g/cm³", "nominal_atomic_percent": {"N": 18.0, "Si": 82.0}, "how_its_cells_were_made": "Learned potentials (NEPs) cooled 6 melts of about 100 atoms (starting temperature 2500 to 3000 K) at 4.9 to 340 K/ps, at the stated density. Of several coolings of each, the amorphous one of lowest energy was annealed by the learned potential PET-MAD. The amorphous ones were 6 from NEP89. VASP, in r²SCAN+rVV10 without spin, then relaxed each glass's atoms at 0 K. Springs hindered gas molecules from forming while it was hot, and where there is Si they also hinder any O from bonding to C or H. The density is an input. So fast a quench leaves far more dangling bonds than a real film has, and the composition may really crystallise or unmix.", "cell": "Number 6 of 6. One cell's values scatter about the glass's.", "atoms_in_the_cell": {"N": 18, "Si": 82}, "structure": {"method": "A learned potential's quench, last relaxed in r²SCAN+rVV10 by our DFT code.", "cubic_cell_side_angstrom": 11.808, "positions_angstrom": {"N": [[10.85, 7.31, 4.82], [7.12, 2.96, 10.26], [6.62, 10.17, 8.86], [8.09, 7.36, 4.65], [9.91, 2.91, 9.88], [8.67, 9.53, 10.64], [8.43, 0.48, 9.19], [7.26, 11.76, 6.59], [0.64, 9.39, 5.5], [7.8, 9.07, 6.67], [5.11, 10.17, 6.55], [6.78, 9.98, 4.31], [9.67, 9.82, 4.72], [8.32, 2.44, 7.67], [8.57, 0.57, 4.29], [11.51, 9.07, 2.71], [2.55, 11.38, 6.4], [9.93, 0.16, 6.71]], "Si": [[9.86, 4.31, 4.81], [1.71, 6.85, 10.31], [1.73, 8.78, 8.92], [11.65, 10.16, 9.15], [6.7, 10.26, 7.21], [6.69, 9.83, 2.45], [7.15, 7.7, 1.51], [4.44, 5.23, 8.92], [2.03, 1.55, 1.85], [1.19, 3.09, 10.12], [2.28, 1.08, 9.39], [4.96, 1.14, 4.77], [11.73, 10.74, 2.16], [0.96, 2.31, 3.78], [1.5, 4.78, 6.77], [9.52, 6.48, 4.11], [5.09, 9.28, 5.06], [2.1, 2.77, 5.77], [5.09, 3.47, 7.56], [4.55, 10.57, 1.93], [0.12, 0.23, 4.08], [1.17, 8.16, 6.66], [9.75, 10.28, 0.27], [5.47, 6.47, 2.56], [0.07, 6.7, 0.14], [7.9, 11.41, 1.27], [11.17, 3.72, 2.96], [0.8, 5.07, 1.69], [8.54, 1.28, 2.66], [6.66, 6.32, 4.55], [3.79, 11.03, 11.61], [7.24, 4.48, 11.16], [5.57, 6.98, 7.98], [4.25, 11.69, 6.61], [11.46, 11.62, 7.39], [10.53, 6.38, 10.09], [2.17, 4.95, 9.03], [5.74, 8.78, 9.48], [6.13, 0.06, 11.56], [4.44, 1.42, 8.51], [2.51, 6.54, 5.56], [10.04, 2.54, 1.35], [8.16, 9.03, 5.01], [9.9, 11.53, 5.01], [11.4, 11.58, 10.99], [2.3, 5.9, 3.28], [10.73, 8.32, 1.31], [9.18, 6.61, 1.83], [10.95, 4.79, 6.85], [8.84, 7.92, 7.51], [7.23, 3.16, 2.75], [8.49, 0.75, 7.45], [8.26, 6.18, 10.11], [8.54, 4.37, 1.24], [4.35, 3.31, 5.37], [7.53, 4.13, 4.81], [1.49, 11.45, 0.59], [4.16, 0.92, 2.62], [10.94, 4.16, 9.15], [2.03, 3.42, 0.46], [7.6, 10.99, 9.99], [5.11, 5.51, 11.15], [7.34, 3.72, 7.06], [11.16, 8.92, 4.39], [10.98, 2.07, 11.02], [4.21, 4.53, 3.34], [3.65, 9.19, 10.26], [1.73, 10.67, 5.03], [4.86, 7.08, 5.81], [1.64, 0.93, 7.16], [10.88, 7.1, 6.59], [8.42, 2.26, 9.4], [9.85, 8.67, 9.44], [3.31, 9.6, 3.58], [7.38, 8.17, 11.03], [3.43, 7.62, 2.27], [4.29, 3.49, 11.77], [3.6, 7.3, 11.69], [5.64, 2.01, 10.47], [5.09, 2.9, 1.99], [7.02, 0.08, 4.87], [7.66, 5.96, 7.9]]}}, "density": {"method": "It's an input.", "g_per_cm3": 2.58}, "pressure": {"method": "The static pressure at that density, in r²SCAN+rVV10 by our DFT code.", "known_error": "It was within 1.5 GPa of VASP's in 19 films. It depends on the quench, and isn't a prediction of a deposited film's stress.", "gpa": 2.9}, "thermal_conductivity": {"method": "Calculated by the harmonic theory of Allen and Feldman, in r²SCAN+rVV10 without spin, by our plane-wave PAW DFT code. That relaxed the cell's atoms again at its volume, to 0.003 eV/Å, and found its force constants by perturbation theory, at 500 eV and the k-point (¼, ¼, ¼). They were interpolated to 4×4×4 wavevectors. The long-ranged forces of the Born charges are left out in this cell, where the filled and empty levels at that k-point, which may be a defect's, lie within 0.5 eV, and the levels there are smeared by 0.05 eV. A mode's diffusivity sums its couplings to the others by the heat flux, and we gave that sum's delta function a Gaussian's standard deviation of 1.3 meV, which is four spacings of the lower half of the modes. The modes have Bose–Einstein statistics, and the structure is frozen at every temperature. Anharmonicity, the long free paths of sound waves, any electrons' heat and a film's interfaces are left out.", "known_error": "It failed its check, and can read far too low. For 17 films of silicon nitride, silicon and carbon at room temperature, it gave a median 0.7 of the measured value, and 0.4 to 1.0 for eight in ten. It told them apart no better than one constant does. Hydrogenated silicon came out at a third of the measured value, and a bulk diamond-like carbon at under a tenth. Three carbon films read 0.8 to 1.5 at room temperature, and 0.4 to 0.9 at 100 K.", "cautions": ["Some of these results are doubtful; see the notes after them."], "at_300_k_w_per_m_k": 0.867, "along_x_y_and_z_at_300_k_w_per_m_k": [0.836, 0.847, 0.919], "by_temperature_w_per_m_k": {"100 K": 0.474, "150 K": 0.652, "200 K": 0.759, "250 K": 0.825, "300 K": 0.867, "400 K": 0.914, "500 K": 0.938, "600 K": 0.952}, "notes_on_the_results": {"cautions": ["In this cell, halving or doubling the Gaussian changes the value at 100 K by 16%."]}}, "run_times": ["r²SCAN+rVV10 relaxation, perturbation theory and Allen–Feldman sums in our DFT code (100 atoms): 650 s on 16 vCPUs (AMD EPYC)."]}